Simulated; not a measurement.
{"formula": "C3H9In", "space_group": "R-3", "property": "band gap", "method": {"name": "HSE06, without phonons or spin–orbit coupling, but for the values that name the coupling", "program": "dft", "known_error": "In our tests on crystals of molecules or rare-gas atoms, HSE06's gap was 2 to 4.6 eV narrower than our G₀W₀'s and 3.8 narrower than one measured band gap, though 0.3 above one edge of absorption."}, "notes": ["HSE06's band edges were sought on its k-mesh, at points where the ground state's bands lie at or near their edges, and where its own levels pointed to a narrower gap. So a place that symmetry doesn't fix is usually taken from those bands, and is only rough.", "Coordinates of k are in the reciprocal axes of the conventional cell."], "values": {"band_gap_eV": 5.01, "gap_type": "indirect", "valence_top_at": "near k = (0.85, −0.54, 0.34)", "conduction_bottom_at": "Γ", "least_direct_gap_eV": 5.06, "least_direct_gap_at": "Γ", "band_gap_with_spin_orbit_eV": 5.01}, "structure": {"cell": {"a": 21.79, "c": 6.295}, "sites": [["In", "18f", 0.0279, 0.2231, 0.1689], ["C", "18f", 0.008, 0.4149, 0.6716], ["C", "18f", 0.0598, 0.2134, 0.4881], ["C", "18f", 0.0604, 0.8651, 0.9996], ["H", "18f", -0.0007, 0.55, 0.4355], ["H", "18f", 0.0082, 0.3724, 0.5801], ["H", "18f", 0.0177, 0.2019, 0.6024], ["H", "18f", 0.0344, 0.607, 0.2102], ["H", "18f", 0.0418, 0.8959, 0.0871], ["H", "18f", 0.0706, 0.5109, 0.2014], ["H", "18f", 0.0721, 0.1707, 0.4944], ["H", "18f", 0.0818, 0.8415, 0.1089], ["H", "18f", 0.099, 0.8973, 0.8786]], "relaxed_in": "r²SCAN+rVV10", "starting_structure": "a measured one from the Crystallography Open Database"}, "ground_state": {"method": "r²SCAN+rVV10", "program": "dft", "energy_above_hull_meV_per_atom": 160, "band_gap_eV": 4.25, "magnetic_order": "none"}, "notes_on_the_results": {"notes": ["Spin–orbit coupling doesn't change the gap in r²SCAN on this structure, and so is taken not to change HSE06's.", "The remaining notes are on the crystal's structure and ground state.", "Its volume ends 6% smaller than in the measured structure from which it began. The calculation leaves out thermal and zero-point expansion."]}, "run_times": {"this_property": ["HSE06 single point with band energies (78 atoms, 7 k-points, bands at 4 k-points): 30 s on 32 vCPUs (Intel Xeon).", "r²SCAN single point, 2 runs (78 atoms): 5 s (16 k-points) and 9 s (54 k-points) on 16 vCPUs (AMD EPYC).", "r²SCAN single point with band energies, 3 runs (78 atoms, 16 k-points): from 11 s (bands at 19 k-points) to 18 s (bands at 15 k-points) on 16 vCPUs, summing to 40 s.", "r²SCAN+SOC single point with band energies (78 atoms, 16 k-points, with a search for the band edges over many further k-points): 18 s on 16 vCPUs (AMD EPYC).", "Together these used 35 vCPU-minutes.", "Of these, the runs added for a study of the band edges with spin–orbit coupling (methods run: r²SCAN, r²SCAN+SOC) used 19 vCPU-minutes.", "A calculation may also rest on runs that weren't added for it."]}}